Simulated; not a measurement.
{"formula": "Ta6MoIr", "space_group": "I4/mmm", "property": "surface energy and work function", "of": {"face": "(0 0 1)", "termination": "half a plane of MoIr, with 2 Ta at 1.60 Å beneath it as cut"}, "method": {"name": "r²SCAN on a slab", "program": "dft", "known_error": "In our r²SCAN tests, work functions were 0.2 eV too low on average and up to 0.7 (37 faces of 16 crystals), and five elements' mean surface energies within 21% of measurement; compounds' are untested."}, "notes": ["The surface stress is rough: in our test on one face of a metal, it went from 0.8 to 1.9 N/m with the mesh and the thickness.", "The cut leaves half of one plane on each side, and a face that ends in a whole plane can have very different values.", "The cut breaks 24.2 Ta–Ir (2.78 to 3.32 Å), 24.2 Ta–Mo (2.78 to 3.28 Å), 9.7 Mo–Ir (3.22 Å) and 9.7 Ta–Ta (3.21 Å) bonds per nm², for the two new faces together.", "The slab is bare and stoichiometric. A learned potential (PET-OMat) chose its cut and starting positions, from which r²SCAN relaxed it. A reconstruction may have been missed, and no other thickness was tried.", "The values leave out spin–orbit coupling."], "structure": {"cell": {"a": 4.549, "c": 13.212}, "sites": [["Ta", "4e", 0, 0, 0.2485], ["Ta", "8g", 0, 0.5, 0.1213], ["Mo", "2a", 0, 0, 0], ["Ir", "2b", 0, 0, 0.5]], "relaxed_in": "r²SCAN", "starting_structure": "a calculated one from the Alexandria database", "slab": {"atoms": 32, "thickness_A": 13.2, "surface_cell": {"a": 6.43, "b": 6.43, "gamma": 90.0}}}, "values": {"surface_energy_J_per_m2": 3.23, "work_function_eV": 3.97, "tensile_surface_stress_averaged_over_directions_N_per_m": 1.6, "outer_atoms_move_out_from_slab_middle_A": {"Mo": -0.25, "Ir": -0.32}}, "ground_state": {"method": "r²SCAN", "program": "dft", "energy_above_hull_meV_per_atom": 17, "magnetic_order": "none"}, "notes_on_the_results": {"notes": ["Another cut of this face gives 3.37 J/m², as the mean of its two sides."]}, "run_times": {"this_property": ["The learned potential PET-OMat, first guess at the structure, which DFT may not use (8 atoms): 11 s on 4 vCPUs (AMD EPYC).", "The learned potential PET-OMat, screening and relaxations of candidate slabs, 3 runs (at most 112 atoms): from 29 s (1 face) to 2.5 min (14 faces) on 16 vCPUs, summing to 3.4 min.", "r²SCAN relaxation in a fixed cell, 6 runs (cell with vacuum, 6 steps): from 20 s (16 atoms, 64 k-points) to 3.2 min (48 atoms, 24 k-points) on 16 vCPUs, summing to 7.0 min.", "r²SCAN single point, 9 runs: from 14 s (8 atoms, 2,304 k-points) to 3.1 min (8 atoms, 2,349 k-points) on 16 vCPUs, summing to 9.4 min.", "r²SCAN single point, 2 runs: 67 s (16 atoms, 144 k-points, cell with vacuum) and 75 s (8 atoms, 1,440 k-points) on 4 vCPUs (Intel Xeon).", "Together these used 5.5 vCPU-hours.", "These runs were for 6 cuts of its faces together."]}}